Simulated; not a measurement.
{"formula": "Nb2IrTe6", "space_group": "C2/m", "property": "Bader charges", "method": {"name": "r²SCAN+rVV10, with Bader's analysis of the density", "program": "our DFT code", "known_error": "In our tests on over 100 crystals, our DFT code's and VASP's mean charges of an element differed by 0.01 e in the median, and by about 0.3 e at most, in perchlorates, where our DFT code's match a calculation with all the electrons."}, "notes": ["Sites are numbered by element in the order of the structure's list, and are given only where an element's atoms differ by 0.05 e or more.", "A Bader charge is not an oxidation state: in a salt it's usually smaller, and in an alloy it also counts how the atoms share the space.", "Our own script averages the atoms' charges, and gives any maximum of the density on a bond between two like atoms of a non-metal or metalloid to those atoms.", "Electrons between the atoms, as in an electride, count as an atom's unless the density has a maximum there.", "The values leave out spin–orbit coupling."], "structure": {"cell": {"a": 15.017, "b": 3.637, "c": 9.049, "beta": 104.22}, "sites": [["Ir", "2a", 0, 0, 0], ["Nb", "4i", 0.3162, 0, 0.6212], ["Te", "4i", 0.128, 0, 0.5708], ["Te", "4i", 0.1795, 0, 0.1305], ["Te", "4i", 0.4947, 0, 0.2085]], "relaxed_in": "r²SCAN+rVV10", "starting_structure": "a calculated one from the Alexandria database"}, "values": {"mean_charges_e": {"Ir": -0.37, "Nb": 1.09, "Te": -0.3}, "charges_of_unlike_sites_e": {"Te1": -0.61, "Te2": -0.29, "Te3": -0.01}, "mean_basin_volumes_Å3": {"Ir": 19.6, "Nb": 15.8, "Te": 31.4}}, "ground_state": {"method": "r²SCAN+rVV10", "program": "our DFT code", "energy_above_hull_meV_per_atom": 88, "magnetic_order": "none"}, "run_times": {"this_property": ["Our DFT code, r²SCAN+rVV10 single point with Bader charges (9 atoms, 432 k-points): 35 s on 16 vCPUs (Intel Xeon)."]}}